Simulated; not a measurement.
{"step": "MoH* + H* → Mo* + H2*", "face": "tetragonal MoSi₂(110)", "about": "Part of a network of reactions for the thermal atomic layer deposition of MoSi2 on itself. The slab was cut from the crystal at rev-vdW-DF2's lattice (a = 3.215, c = 7.867 Å), and is 6.8 Å thick, with its lowest 50% of atoms held and Mo and Si outermost. In rev-vdW-DF2 its surface energy is 8% above that of the lowest face that was tried, (112), at chemical potentials midway between those of the film's equilibria with its two neighbouring solids. In rev-vdW-DF2's tests of this slab with Cl, CO and an adatom, a finer k-mesh than the energies' moved an energy of adsorption by up to 0.005 eV (0.2%), a wider cell (where the site was the same) by 0.007 eV (0.3%), and more held layers by 0.04 eV (2.1%), where the percentages are of those energies' mean size. The film is taken to be this form of the crystal, though it may grow in another, or be amorphous.", "method": "Plane-wave PAW DFT in our DFT code. rev-vdW-DF2 made the structures and vibrations, from starts that learned potentials proposed, and r²SCAN+rVV10, optB88-vdW and RPBE are single points on those structures. optB88-vdW is close kin to rev-vdW-DF2, so their agreement shows little, and RPBE has no dispersion, so it binds large fragments too weakly. A star marks what is adsorbed. Each fragment is alone in its cell on a clean face, where a film that grows is crowded and rough. Energies are electronic, with no zero-point energy unless they say so. The slab is Mo28Si56, with its lowest 42 atoms held, in a cell of 1.25 nm² by 22.5 Å, with a dipole correction. Its k-mesh is 2×2 shifted for structures and 3×3 for energies, which are extrapolated from a Gaussian smearing of 0.2 eV. Each energy had a search for lower electronic states. rev-vdW-DF2's also tested for a magnet, and the other methods have spin only where it found one. Wavenumbers are with the slab held still, so by the reduced mass the stretch of a bond to one of its atoms is too low, by up to about half where that atom is much the lighter. Reactants and products are each at their lowest found, and apart, from runs that aren't among those timed here. For a metal complex that any cycle doses, a whole silane, H2, O2, O3 and N2O, that is only among the forms in which it lands from the gas. Atoms count as bonded within 1.22 times the sum of their covalent radii plus 0.1 Å, and hollows of different stacking aren't told apart.", "search": "The learned potential PET-MAD began 18 scans and 40 guesses with the bonds half made, and refined the lowest, which it also tried at 24 other places. Another learned potential climbed from 32 copies of the lowest tops. DFT tried 2 of the lowest paths, and a lower one may exist. Moves between sites and conformers are taken to be faster than the step. One calculator jumped between all these structures, which is the likely cause of any warning on its trajectory's energy.", "known_errors": ["Against 15 barriers of small molecules on Ru, Rh, Ir and NiAl, derived from measurements (three are those of functionals that match molecular beams, one of them RPBE), the mean absolute error was 0.41 eV (46% of the mean size) in rev-vdW-DF2, 0.50 (55%) in r²SCAN+rVV10, 0.35 (39%) in optB88-vdW and 0.16 (18%) in RPBE. On average rev-vdW-DF2 put the 7 from the gas 0.56 eV (77%) too low, the 5 splittings on the surface 0.29 eV (31%) too low and the 3 recombinations 0.28 eV (22%) too high. In rev-vdW-DF2, 29 differences between them of over 0.2 eV (0.87 on average) were 58% off, and 86% had the right sign. So rev-vdW-DF2 missed our pass mark (0.2 eV and 25%, with differences under 50% off and 85% right in sign). RPBE met it. Trends between faces are barely tested. No measured case had a halogen, a precursor or a large ligand, or was on Mo or a silicide.", "In all 26 whole reactions that were checked against tabulated enthalpies (of metal halides, carbonyls and RuO₄), all four methods put the way from the gaseous precursor to the film too far uphill, by a mean 1.6 to 1.9 eV a molecule (47% to 57% of the mean size). Their spread doesn't show this error, and how it's shared among the steps is unknown.", "A random 162 steps were searched again on PET-MAD alone, about three times as hard and from another seed. In rev-vdW-DF2 its top was over 0.1 eV lower (about 14% of a typical barrier) in 24, and that much higher in 11. Only 10 of the lower ones were converged saddles that lead to the products, and those were at most 0.5 eV lower.", "As a test of the program alone, VASP made r²SCAN+rVV10 single points on the same structures for 1099 steps of smaller fragments without spin. Its barriers differed from our DFT code's by a mean 0.004 eV (0.6% of their mean size), and by at most 0.03."], "outcome": "The top is a saddle that was converged on DFT's forces, with a negative curvature along its mode. DFT relaxations from its two sides gave the structures before and after it. Those could stop at 0.05 eV/Å, so either may be a shelf and no true minimum.", "top_above_the_reactants_eV": {"rev-vdW-DF2": 0.38, "r²SCAN+rVV10": 0.38, "optB88-vdW": 0.43, "RPBE": 0.34, "range": "0.09 eV, 24% of their mean size (0.05 eV without RPBE)"}, "reaction_energy_eV": {"rev-vdW-DF2": 0.17, "r²SCAN+rVV10": 0.19, "optB88-vdW": 0.18, "RPBE": 0.13, "range": "0.06 eV, 36% of their mean size (0.02 eV without RPBE)", "signs": "agree"}, "rates": {"about": "By transition-state theory, at kT/h over the highest in free energy of the top and the two sides, with no tunnelling, diffusion or count of equivalent paths. Where two fragments meet, a constant is per site, and is to be multiplied by both coverages. The adsorbate's atoms vibrate harmonically on a rigid slab, with imaginary modes and those under 50 cm⁻¹ raised to that, which understates the entropy of what is loosely bound.", "°C": [200, 300, 400], "forward": {"rev-vdW-DF2_zero_point_change_to_the_top_eV": -0.02, "rev-vdW-DF2_prefactor_over_the_top_at_300_°C_per_s": "6.3e+12", "log10_rate_constant_per_s": {"rev-vdW-DF2": [9.0, 9.7, 10.2], "r²SCAN+rVV10": [9.0, 9.7, 10.2], "optB88-vdW": [8.4, 9.2, 9.8], "RPBE": [9.4, 10.0, 10.4], "range": [1.0, 0.8, 0.6], "range_without_RPBE": [0.6, 0.5, 0.4]}}, "backward": {"rev-vdW-DF2_zero_point_change_to_the_top_eV": -0.1, "rev-vdW-DF2_prefactor_over_the_top_at_300_°C_per_s": "4.3e+12", "log10_rate_constant_per_s": {"rev-vdW-DF2": [11.5, 11.7, 11.9], "r²SCAN+rVV10": [11.7, 11.9, 12.1], "optB88-vdW": [11.1, 11.4, 11.6], "RPBE": [11.4, 11.6, 11.8], "range": [0.6, 0.5, 0.5], "range_without_RPBE": [0.6, 0.5, 0.5]}}}, "in_rev-vdW-DF2": {"apart": {"MoH*": "Mo to 2 Mo and 2 Si; H to 1 Mo", "H*": "H to 1 Mo", "Mo*": "Mo to 2 Mo and 2 Si", "H2*": "H to 1 Mo (×2)"}, "along_the_path": {"before": {"eV_against_the_top_on_the_structures_mesh": -0.08, "parting_Mo1–H2_Å": 1.96, "forming_H2–H3_Å": 1.93, "bonded": "Mo to 2 Mo and 2 Si; H to 1 Mo (×2)"}, "top": {"eV_against_the_top_on_the_structures_mesh": 0.0, "parting_Mo1–H2_Å": 2.15, "forming_H2–H3_Å": 1.26, "bonded": "Mo to 2 Mo and 2 Si; H to 1 Mo (×2)"}, "after": {"eV_against_the_top_on_the_structures_mesh": -0.1, "parting_Mo1–H2_Å": 2.73, "forming_H2–H3_Å": 0.87, "bonded": "Mo to 2 Mo and 2 Si; H to 1 Mo (×2)"}}, "at_the_top": {"bonds_to_the_slab_Å": {"Mo1–Si(s)": [2.32, 2.35], "Mo1–Mo(s)": [2.44, 3.17], "H2–Mo(s)": [1.81], "H3–Mo(s)": [1.76]}, "own_bonds_Å": {"Mo1–H2": 2.15}, "bader_charge_e": -0.43, "bader_charges_e": {"Mo1": -0.05, "H2": -0.21, "H3": -0.17}, "work_function_eV": {"clean": 4.45, "with_it": 4.12}, "d_band_centre_of_the_bonded_atoms_when_clean_eV": -0.11, "largest_move_of_a_slab_atom_Å": 0.28, "wavenumbers_cm-1": "752i 121 164 235 275 476 516 1496 1723", "structure_Å": "Mo1 0.00 0.00 1.67; H2 -1.64 1.38 1.74; H3 -2.73 2.01 1.64; Si(s) -1.48 -0.95 0.12; Si(s) 0.49 1.46 -0.06; Mo(s) -2.12 1.67 0.02; Mo(s) 1.21 -1.24 -0.05"}}, "run_times": ["a search for a fragment's poses with the learned potential PET-MAD (86 atoms): 117 s on 16 vCPUs (Intel Xeon).", "a search for a step's saddles with the learned potential PET-MAD (87 atoms): 1,849 s on 16 vCPUs (Intel Xeon).", "rev-vdW-DF2 search for a saddle and its ends in our DFT code, with the learned potential PET-MAD choosing the steps (87 atoms): 592 s on 16 vCPUs (AMD EPYC).", "rev-vdW-DF2 relaxation of a slab in our DFT code (84 atoms): 23 s on 16 vCPUs (AMD EPYC).", "rev-vdW-DF2 single point on a slab in our DFT code, with a search for lower electronic states, 3 runs (84 to 87 atoms): 35 to 539 s each on 16 vCPUs (AMD EPYC, Intel Xeon).", "r²SCAN+rVV10 single point on a slab in our DFT code, with a search for lower electronic states, 2 runs (84 to 87 atoms): 251 to 284 s each on 16 vCPUs (Intel Xeon).", "optB88-vdW single point on a slab in our DFT code, with a search for lower electronic states, 2 runs (84 to 87 atoms): 63 to 68 s each on 16 vCPUs (AMD EPYC, Intel Xeon).", "RPBE single point on a slab in our DFT code, with a search for lower electronic states, 2 runs (84 to 87 atoms): 101 to 113 s each on 16 vCPUs (Intel Xeon).", "searches for saddles and their ends with a learned potential, and not DFT (87 atoms): 22 s on one shared H100.", "rev-vdW-DF2 force constants of an adsorbate by finite differences in our DFT code (87 atoms): 218 s on 16 vCPUs (AMD EPYC)."]}